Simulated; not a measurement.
{"material": "Pd₂Ge on ZnO(10-10)", "family": "contacts to zinc oxide and gallium oxide", "design": {"semiconductor": "ZnO", "face": "(10-10)", "contact": "Pd2Ge"}, "name": "Pd₂Ge on ZnO(10-10)", "semiconductor": "ZnO", "semiconductor_face": "(10-10)", "contact": "Pd2Ge", "contact_structure": "Fe₂P type", "contact_space_group": "P-62m", "spin": "none, so any magnetic order is left out", "terminating_element": null, "segregated_element": null, "method": "Periodic cells of alternating semiconductor and contact, each with two interfaces and its own orientation of the contact, which takes the strain. The learned potential PET-MAD chose each cell's endings and arrangement. Our DFT code then relaxed all but the semiconductor's middle in r²SCAN (PAW, 480 eV). A barrier joins r²SCAN's Fermi level to the bulk's HSE06 band edges through the electrostatic potential in that middle, with spin–orbit coupling in the valence edge. It and the interface energy are means of the cell's two interfaces. The interface energy is against the bulk semiconductor and the strained contact, whose strain energy is the learned potential's, at the chemical potentials given, which are in the middle of any range that is left free, and against the pure element for any added atoms. That with no reservoir has each cell at the potentials that favour it least, of those that the two crystals allow. A relaxation has settled once its forces are under 0.12 eV/Å and the next step promises under 0.03 eV, or once they are under 0.35 eV/Å and two steps have gained under 0.03 eV.", "check_against_measurements": {"summary": "This method failed its comparison with measurements on such contacts. Against published electron barriers of 28 contacts on ZnO and β-Ga₂O₃, it was 0.57 eV off (root mean square), and 0.28 eV too low on average. The difference between two contacts was 0.75 eV off, which is worse than the 0.25 eV of predicting none, as it makes barriers vary with the metal far more than measured ones do. Compounds and interface energies are unchecked. That comparison came before the search was made to favour stoichiometric faces, and a rerun of most of its cases was still worse than predicting none. The calculated gaps of ZnO and β-Ga₂O₃ are only 2.50 and 4.19 eV, against a measured 3.35 (as quoted in Allen's thesis, University of Canterbury, 2008) and 4.88 (as quoted by Mock et al., Physical Review B 96, 245205, 2017), so hole barriers are probably too low. So these values are this method's, and aren't known to be a real contact's.", "properties": {}}, "notes": ["with one cell, the barrier is that of the arrangement found, and another search could give a different one", "every interface is clean and at 0 K; the search lets the outer 3 to 4 Å of each crystal mix, which for a reactive metal can take up most or all of the contact, as that may be only 11 Å thick", "the search is short and can miss the lowest arrangement, and the barriers have no image lowering or band bending", "the k-mesh is shifted to leave out the zone's centre, so states at a band's very edge aren't sampled; a negative barrier means that the Fermi level lies in the band, and its size is rough", "VASP supplied the band edges' small steps from the k-mesh to the true extrema, and the spin–orbit shift", "in choosing the cells, any more or less O than a stoichiometric face has was priced at whichever end of the semiconductor's range of chemical potentials favours it least"], "caution": "Some of these results are doubtful; see the notes after them.", "electron_barrier_eV": 0.14, "hole_barrier_eV": 2.36, "hse06_band_gap_eV": 2.5, "interface_energy_J_per_m2": 1.45, "interface_energy_with_no_reservoir_J_per_m2": 1.45, "values_are": "means over the cells", "cells_without_a_result": 0, "barrier_standard_error_eV": 0.27, "barrier_standard_error_is": "from the 0.27 eV by which such a contact's cells usually scatter", "chemical_potentials_against_the_elements_eV": {"Zn": -1.64, "O": -1.64, "Pd": -0.4, "Ge": -0.8}, "cells": [{"contact_face": "(10-10)", "contact_strains_percent": [-0.4, -3.1], "area_angstrom2": 67.7, "formula": "Ge21O64Pd42Zn64", "electron_barrier_eV": 0.14, "hole_barrier_eV": 2.36, "interface_energy_J_per_m2": 1.45, "k_mesh": [4, 4, 1], "largest_force_eV_per_angstrom": 0.057, "relaxation_settled": true, "thickest_mixed_layer_angstrom": 0.0, "contact_atoms": 63, "contact_atoms_over_3.6_angstrom_from_the_semiconductors": 45, "structure_from_the_learned_potential": {"lattice_angstrom": [[6.478, 0.0, 0.0], [0.0, 10.451, 0.0], [0.011, -0.897, 36.636]], "species": ["Pd", "Pd", "Pd", "Ge", "Ge", "Ge", "Pd", "Pd", "Pd", "Pd", "Ge", "Pd", "Pd", "Pd", "Pd", "Pd", "Ge", "Ge", "Zn", "Zn", "O", "O", "O", "O", "Zn", "Zn", "Zn", "O", "Zn", "O", "O", "Zn", "Zn", "O", "O", "O", "Zn", "Zn", "Zn", "O", "O", "Zn", "O", "O", "O", "O", "Zn", "Zn", "Zn", "Zn", "Zn", "O", "Zn", "O", "Zn", "O", "Zn", "O", "Zn", "O", "Zn", "O", "Zn", "O", "Zn", "O", "Zn", "O", "Zn", "O", "Zn", "O", "Zn", "O", "Zn", "O", "Zn", "O", "Zn", "O", "Zn", "O", "Zn", "O", "Zn", "O", "Zn", "O", "Zn", "O", "Zn", "O", "Zn", "O", "Zn", "O", "Zn", "O", "Zn", "O", "Zn", "O", "Zn", "O", "Zn", "O", "Zn", "O", "Zn", "O", "Zn", "O", "Zn", "O", "Zn", "Zn", "Zn", "Zn", "O", "O", "O", "O", "Zn", "O", "O", "Zn", "Zn", "Zn", "O", "O", "O", "Zn", "Zn", "O", "O", "Zn", "O", "Zn", "Zn", "Zn", "O", "O", "O", "O", "Zn", "Zn", "Ge", "Ge", "Pd", "Pd", "Pd", "Pd", "Pd", "Ge", "Pd", "Pd", "Pd", "Pd", "Ge", "Ge", "Ge", "Pd", "Pd", "Pd", "Pd", "Pd", "Pd", "Ge", "Ge", "Ge", "Pd", "Pd", "Pd", "Pd", "Pd", "Pd", "Ge", "Ge", "Ge", "Pd", "Pd", "Pd", "Pd", "Pd", "Pd", "Ge", "Ge", "Ge", "Pd", "Pd", "Pd"], "cartesian_positions_angstrom": [[2.829, 0.4, -14.828], [2.955, 7.279, -14.78], [3.002, 3.924, -14.661], [4.868, 2.253, -14.39], [4.907, 8.833, -14.371], [4.873, 5.675, -14.279], [0.816, 2.306, -13.97], [0.794, 5.644, -13.91], [0.828, 8.818, -13.922], [5.517, 0.339, -12.988], [1.479, 0.37, -12.638], [5.465, 3.965, -12.541], [3.32, 9.153, -12.514], [3.346, 1.97, -12.431], [3.106, 5.697, -12.338], [5.489, 7.209, -12.291], [1.583, 3.763, -12.185], [1.504, 7.494, -11.952], [4.841, 10.438, -10.461], [4.847, 5.272, -10.322], [4.874, 8.456, -10.311], [4.854, 3.292, -10.307], [1.575, 3.322, -10.298], [1.597, 8.358, -10.218], [1.637, 10.41, -10.201], [1.676, 5.365, -10.068], [3.275, 2.603, -9.412], [6.454, 0.601, -9.392], [6.405, 2.586, -9.396], [3.266, 0.614, -9.355], [6.462, 5.851, -9.301], [3.34, 7.849, -9.297], [6.378, 7.828, -9.265], [3.314, 5.882, -9.209], [3.229, 3.21, -7.524], [6.477, 3.212, -7.518], [6.461, 10.461, -7.48], [3.25, 10.464, -7.455], [6.467, 5.187, -7.426], [3.24, 8.484, -7.456], [6.472, 8.479, -7.442], [3.259, 5.181, -7.373], [1.612, 0.622, -6.559], [1.614, 5.846, -6.532], [4.862, 0.637, -6.54], [4.874, 5.857, -6.505], [4.854, 2.613, -6.554], [1.614, 2.601, -6.554], [1.622, 7.832, -6.527], [4.851, 7.838, -6.505], [4.859, 0.012, -4.659], [4.858, 8.484, -4.662], [4.86, 5.219, -4.635], [4.857, 3.241, -4.691], [1.618, 0.007, -4.669], [1.62, 8.476, -4.674], [1.617, 5.223, -4.651], [1.62, 3.242, -4.692], [3.239, 7.846, -3.74], [3.239, 5.866, -3.74], [3.239, 2.62, -3.74], [3.239, 0.64, -3.74], [6.478, 7.846, -3.74], [6.478, 5.866, -3.74], [6.478, 2.62, -3.74], [6.478, 0.64, -3.74], [6.478, 0.008, -1.87], [6.478, 8.479, -1.87], [6.478, 5.233, -1.87], [6.478, 3.253, -1.87], [3.239, 0.008, -1.87], [3.239, 8.479, -1.87], [3.239, 5.233, -1.87], [3.239, 3.253, -1.87], [4.858, 7.846, -0.935], [4.858, 5.866, -0.935], [4.858, 2.62, -0.935], [4.858, 0.64, -0.935], [1.619, 7.846, -0.935], [1.619, 5.866, -0.935], [1.619, 2.62, -0.935], [1.619, 0.64, -0.935], [1.619, 0.008, 0.935], [1.619, 8.479, 0.935], [1.619, 5.233, 0.935], [1.619, 3.253, 0.935], [4.858, 0.008, 0.935], [4.858, 8.479, 0.935], [4.858, 5.233, 0.935], [4.858, 3.253, 0.935], [6.478, 7.846, 1.87], [6.478, 5.866, 1.87], [6.478, 2.62, 1.87], [6.478, 0.64, 1.87], [3.239, 7.846, 1.87], [3.239, 5.866, 1.87], [3.239, 2.62, 1.87], [3.239, 0.64, 1.87], [3.239, 0.008, 3.74], [3.239, 8.479, 3.74], [3.239, 5.233, 3.74], [3.239, 3.253, 3.74], [6.478, 0.008, 3.74], [6.478, 8.479, 3.74], [6.478, 5.233, 3.74], [6.478, 3.253, 3.74], [1.617, 7.838, 4.652], [1.62, 5.857, 4.691], [1.618, 2.622, 4.672], [1.62, 0.64, 4.673], [4.861, 7.834, 4.636], [4.857, 5.856, 4.689], [4.859, 2.627, 4.661], [4.857, 0.647, 4.661], [4.852, 10.457, 6.506], [1.622, 10.45, 6.528], [1.617, 5.22, 6.554], [4.856, 5.232, 6.553], [4.878, 8.476, 6.504], [4.866, 3.255, 6.541], [1.619, 8.466, 6.531], [1.615, 3.241, 6.56], [3.263, 7.802, 7.374], [6.473, 0.648, 7.443], [3.24, 0.654, 7.454], [6.471, 7.809, 7.427], [3.255, 2.635, 7.459], [6.465, 2.63, 7.483], [0.002, 5.833, 7.514], [3.232, 5.83, 7.524], [3.321, 8.505, 9.208], [6.377, 10.452, 9.269], [3.342, 10.473, 9.294], [6.47, 8.475, 9.3], [3.272, 3.236, 9.358], [6.41, 5.209, 9.389], [6.458, 3.224, 9.392], [3.284, 5.226, 9.411], [1.684, 7.988, 10.069], [1.641, 2.586, 10.203], [1.6, 0.531, 10.215], [1.58, 5.941, 10.291], [4.863, 5.918, 10.304], [4.872, 0.629, 10.313], [4.855, 7.9, 10.319], [4.846, 2.61, 10.465], [1.502, 10.102, 11.943], [1.588, 6.368, 12.177], [5.496, 9.81, 12.295], [3.108, 8.307, 12.337], [3.338, 4.561, 12.439], [3.33, 1.289, 12.515], [5.466, 6.566, 12.526], [1.48, 2.956, 12.647], [5.519, 2.934, 12.996], [0.83, 0.953, 13.925], [0.795, 8.238, 13.908], [0.818, 4.907, 13.962], [4.876, 8.269, 14.283], [4.909, 0.983, 14.385], [4.87, 4.862, 14.372], [3.001, 6.532, 14.668], [2.961, 9.876, 14.769], [2.818, 2.961, 14.841], [6.328, 2.959, 15.933], [6.258, 6.508, 16.049], [6.282, 9.873, 16.076], [1.686, 1.163, 16.338], [1.689, 4.79, 16.323], [1.681, 8.167, 16.318], [4.123, 1.193, 16.714], [4.107, 4.742, 16.695], [4.091, 8.195, 16.741], [0.182, 1.23, 18.315], [0.198, 4.69, 18.282], [0.201, 8.202, 18.356], [4.933, 2.975, 18.252], [4.93, 6.45, 18.334], [4.932, 9.93, 18.366], [2.413, 2.958, 18.221], [2.407, 6.443, 18.361], [2.411, 9.947, 18.383], [4.113, 1.269, 19.91], [4.104, 4.667, 19.906], [4.127, 8.194, 19.946], [1.694, 1.304, 20.282], [1.689, 4.65, 20.32], [1.694, 8.16, 20.324], [6.268, 3.004, 20.587], [6.295, 6.38, 20.566], [6.329, 9.946, 20.699]]}, "structure_relaxed_in_r2scan": {"lattice_angstrom": [[6.478, 0.0, 0.0], [0.0, 10.451, 0.0], [0.011, -0.888, 36.614]], "species": ["Pd", "Pd", "Pd", "Ge", "Ge", "Ge", "Pd", "Pd", "Pd", "Pd", "Ge", "Pd", "Pd", "Pd", "Pd", "Pd", "Ge", "Ge", "Zn", "Zn", "O", "O", "O", "O", "Zn", "Zn", "Zn", "O", "Zn", "O", "O", "Zn", "Zn", "O", "O", "O", "Zn", "Zn", "Zn", "O", "O", "Zn", "O", "O", "O", "O", "Zn", "Zn", "Zn", "Zn", "Zn", "O", "Zn", "O", "Zn", "O", "Zn", "O", "Zn", "O", "Zn", "O", "Zn", "O", "Zn", "O", "Zn", "O", "Zn", "O", "Zn", "O", "Zn", "O", "Zn", "O", "Zn", "O", "Zn", "O", "Zn", "O", "Zn", "O", "Zn", "O", "Zn", "O", "Zn", "O", "Zn", "O", "Zn", "O", "Zn", "O", "Zn", "O", "Zn", "O", "Zn", "O", "Zn", "O", "Zn", "O", "Zn", "O", "Zn", "O", "Zn", "O", "Zn", "O", "Zn", "Zn", "Zn", "Zn", "O", "O", "O", "O", "Zn", "O", "O", "Zn", "Zn", "Zn", "O", "O", "O", "Zn", "Zn", "O", "O", "Zn", "O", "Zn", "Zn", "Zn", "O", "O", "O", "O", "Zn", "Zn", "Ge", "Ge", "Pd", "Pd", "Pd", "Pd", "Pd", "Ge", "Pd", "Pd", "Pd", "Pd", "Ge", "Ge", "Ge", "Pd", "Pd", "Pd", "Pd", "Pd", "Pd", "Ge", "Ge", "Ge", "Pd", "Pd", "Pd", "Pd", "Pd", "Pd", "Ge", "Ge", "Ge", "Pd", "Pd", "Pd", "Pd", "Pd", "Pd", "Ge", "Ge", "Ge", "Pd", "Pd", "Pd"], "cartesian_positions_angstrom": [[2.823, 0.359, -14.863], [2.966, 7.277, -14.722], [2.985, 3.91, -14.656], [4.847, 2.233, -14.402], [4.887, 8.879, -14.38], [4.875, 5.646, -14.292], [0.808, 2.272, -13.999], [0.799, 5.622, -13.875], [0.813, 8.821, -13.932], [5.533, 0.351, -12.962], [1.493, 0.357, -12.68], [5.453, 3.932, -12.531], [3.327, 9.169, -12.491], [3.331, 1.957, -12.434], [3.124, 5.665, -12.322], [5.494, 7.201, -12.315], [1.553, 3.737, -12.205], [1.515, 7.491, -11.974], [4.822, 10.453, -10.48], [4.876, 5.308, -10.326], [4.868, 8.478, -10.28], [4.867, 3.34, -10.26], [1.573, 3.38, -10.294], [1.598, 8.373, -10.216], [1.628, 10.407, -10.216], [1.695, 5.403, -10.09], [3.264, 2.633, -9.442], [6.448, 0.621, -9.407], [6.426, 2.605, -9.401], [3.249, 0.639, -9.36], [6.482, 5.877, -9.29], [3.324, 7.873, -9.299], [6.387, 7.857, -9.272], [3.336, 5.904, -9.207], [3.228, 3.217, -7.526], [6.48, 3.222, -7.506], [6.459, 10.474, -7.504], [3.248, 10.478, -7.475], [6.473, 5.196, -7.438], [3.238, 8.498, -7.443], [6.474, 8.493, -7.431], [3.266, 5.185, -7.388], [1.608, 0.628, -6.561], [1.623, 5.853, -6.532], [4.861, 0.641, -6.542], [4.879, 5.861, -6.502], [4.853, 2.617, -6.564], [1.617, 2.605, -6.559], [1.622, 7.837, -6.531], [4.852, 7.843, -6.513], [4.859, 0.012, -4.67], [4.857, 8.485, -4.657], [4.861, 5.219, -4.643], [4.856, 3.242, -4.689], [1.618, 0.009, -4.68], [1.62, 8.478, -4.666], [1.618, 5.226, -4.66], [1.62, 3.245, -4.688], [3.239, 7.846, -3.74], [3.239, 5.866, -3.74], [3.239, 2.62, -3.74], [3.239, 0.64, -3.74], [6.478, 7.846, -3.74], [6.478, 5.866, -3.74], [6.478, 2.62, -3.74], [6.478, 0.64, -3.74], [6.478, 0.008, -1.87], [6.478, 8.479, -1.87], [6.478, 5.233, -1.87], [6.478, 3.253, -1.87], [3.239, 0.008, -1.87], [3.239, 8.479, -1.87], [3.239, 5.233, -1.87], [3.239, 3.253, -1.87], [4.858, 7.846, -0.935], [4.858, 5.866, -0.935], [4.858, 2.62, -0.935], [4.858, 0.64, -0.935], [1.619, 7.846, -0.935], [1.619, 5.866, -0.935], [1.619, 2.62, -0.935], [1.619, 0.64, -0.935], [1.619, 0.008, 0.935], [1.619, 8.479, 0.935], [1.619, 5.233, 0.935], [1.619, 3.253, 0.935], [4.858, 0.008, 0.935], [4.858, 8.479, 0.935], [4.858, 5.233, 0.935], [4.858, 3.253, 0.935], [6.478, 7.846, 1.87], [6.478, 5.866, 1.87], [6.478, 2.62, 1.87], [6.478, 0.64, 1.87], [3.239, 7.846, 1.87], [3.239, 5.866, 1.87], [3.239, 2.62, 1.87], [3.239, 0.64, 1.87], [3.239, 0.008, 3.74], [3.239, 8.479, 3.74], [3.239, 5.233, 3.74], [3.239, 3.253, 3.74], [6.478, 0.008, 3.74], [6.478, 8.479, 3.74], [6.478, 5.233, 3.74], [6.478, 3.253, 3.74], [1.618, 7.84, 4.661], [1.62, 5.859, 4.687], [1.618, 2.622, 4.681], [1.62, 0.641, 4.667], [4.861, 7.834, 4.644], [4.857, 5.856, 4.688], [4.859, 2.626, 4.671], [4.858, 0.647, 4.658], [4.854, 10.459, 6.515], [1.623, 10.454, 6.533], [1.62, 5.222, 6.56], [4.855, 5.234, 6.565], [4.881, 8.478, 6.503], [4.863, 3.258, 6.543], [1.625, 8.47, 6.532], [1.61, 3.245, 6.561], [3.268, 7.802, 7.391], [6.475, 0.659, 7.436], [3.24, 0.665, 7.445], [6.476, 7.814, 7.441], [3.25, 2.645, 7.476], [6.461, 2.641, 7.505], [0.005, 5.84, 7.506], [3.231, 5.834, 7.527], [3.34, 8.524, 9.209], [6.389, 10.478, 9.278], [3.324, 10.493, 9.302], [6.487, 8.499, 9.292], [3.251, 3.258, 9.36], [6.432, 5.224, 9.402], [6.45, 3.239, 9.408], [3.272, 5.252, 9.445], [1.699, 8.022, 10.094], [1.63, 2.577, 10.218], [1.601, 0.543, 10.224], [1.578, 5.999, 10.295], [4.875, 5.962, 10.26], [4.867, 0.648, 10.285], [4.881, 7.929, 10.328], [4.822, 2.626, 10.484], [1.508, 10.101, 11.978], [1.572, 6.346, 12.206], [5.494, 9.821, 12.317], [3.129, 8.284, 12.325], [3.334, 4.549, 12.434], [3.336, 1.313, 12.496], [5.462, 6.55, 12.534], [1.5, 2.948, 12.687], [5.54, 2.946, 12.965], [0.815, 0.967, 13.95], [0.802, 8.235, 13.879], [0.817, 4.873, 13.988], [4.877, 8.262, 14.294], [4.884, 1.049, 14.413], [4.86, 4.843, 14.376], [2.989, 6.522, 14.653], [2.976, 9.891, 14.732], [2.824, 2.932, 14.871], [6.301, 2.93, 15.938], [6.268, 6.51, 16.032], [6.241, 9.869, 16.052], [1.685, 1.118, 16.357], [1.702, 4.784, 16.326], [1.678, 8.193, 16.282], [4.111, 1.169, 16.753], [4.114, 4.74, 16.692], [4.071, 8.187, 16.73], [0.192, 1.215, 18.32], [0.216, 4.689, 18.281], [0.215, 8.191, 18.33], [4.944, 2.978, 18.245], [4.946, 6.438, 18.306], [4.94, 9.905, 18.375], [2.411, 2.962, 18.183], [2.412, 6.438, 18.321], [2.409, 9.928, 18.436], [4.112, 1.27, 19.884], [4.08, 4.674, 19.89], [4.118, 8.147, 19.912], [1.702, 1.313, 20.266], [1.681, 4.679, 20.333], [1.692, 8.103, 20.294], [6.261, 3.017, 20.578], [6.258, 6.374, 20.576], [6.302, 9.906, 20.683]]}}], "notes_on_the_results": {"notes": ["at electron barriers under 0.37 eV the Fermi level is inside r²SCAN's own conduction band, whose electrons may hold the barrier up"]}, "run_times": ["structure search with the learned potential PET-MAD (191 atoms): 905 s on 16 vCPUs (AMD EPYC).", "r²SCAN relaxation in our DFT code (191 atoms): 258 s on 16 vCPUs (AMD EPYC).", "r²SCAN single point in our DFT code (191 atoms): 2,655 s on 16 vCPUs (Intel Xeon)."]}